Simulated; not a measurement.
{"formula": "IrSe2", "space_group": "Pnma", "property": "the gap and the moments in a hybrid functional", "method": {"name": "a hybrid functional, starting from the crystal as relaxed in r²SCAN", "program": "dft", "settings": {"hybrid": "r2SCAN0"}, "run_in": "r²SCAN0", "as_run": ["The DFT code calculated the crystal as relaxed in r²SCAN, with no atom moved, in r²SCAN0, which has 25% exact exchange at every range, with the rest of exchange and correlation from r²SCAN."], "in_general": "Bands and any moments are made self-consistent in the hybrid from the ground state's magnetic order, with atoms held and without spin–orbit coupling. The less a crystal screens, the more exact exchange it needs. In our tests against 125 nonmagnetic solids' measured gaps, HSE06 was mostly nearer where PBE0 gave under 5 eV, which averaged 0.5 too wide. PBE0 was nearer above. Beyond 6.5 eV both fell short. The DFT code gives the levels and the moments, and our own scripts find the band edges among them."}, "notes": ["The DFT code calculated the crystal as relaxed in r²SCAN, with no atom moved, in r²SCAN0, which has 25% exact exchange at every range, with the rest of exchange and correlation from r²SCAN."], "structure": {"cell": {"a": 21.147, "b": 3.762, "c": 5.98}, "sites": [["Ir", "4c", 0.0764, 0.25, 0.0692], ["Ir", "4c", 0.3048, 0.25, 0.057], ["Se", "4c", 0.1223, 0.25, 0.4501], ["Se", "4c", 0.2617, 0.25, 0.6814], ["Se", "4c", 0.3614, 0.25, 0.4264], ["Se", "4c", 0.491, 0.25, 0.7236]], "relaxed_in": "r²SCAN", "starting_structure": "a measured one from the Crystallography Open Database"}, "values": {"band_gap_by_r²SCAN0_in_eV": 1.44}, "notes_on_the_results": {"notes": ["Band gap (r²SCAN0): 1.44 eV, indirect, from a point near k = (0, 0.14, 0) to the zone-boundary point k = (0, 0.5, 0.5). The least direct gap is 1.71 eV, at a point near k = (0, 0, 0.12). r²SCAN's own gap is 0.24 eV, and its least direct gap is 0.63 eV. Here k is in the reciprocal axes of the conventional cell."]}, "run_times": {"this_calculation": ["r²SCAN0 single point (24 atoms, 42 k-points): 50 s on 32 vCPUs (AMD EPYC).", "r²SCAN0 single point with band energies, 3 runs (24 atoms, 42 k-points): from 1.7 min (bands at 8 k-points) to 3.5 min (bands at 7 k-points) on 32 vCPUs, summing to 7.5 min.", "Together these used 4.5 vCPU-hours."]}}